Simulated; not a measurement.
{"formula": "Ca(H2PO2)2", "space_group": "C2/c", "property": "refractive index and optical absorption", "method": {"name": "r²SCAN+rVV10 by independent particles, moved to HSE06's gap, without excitons, local fields, phonons or spin–orbit coupling", "program": "dft", "known_error": "In our tests on 54 crystals with direct gaps over 1.2 eV, it missed the refractive index measured below the gap by 3% on average, while Abbe numbers were about a quarter too high, and absorption near the edge was often only half the measured."}, "notes": ["Local fields would lower the index and the absorption most for light polarised perpendicular to its layers. In our tests on four layered semiconductors, that index less the one within the layers was 0.2 to 0.6 too high, so a large birefringence may be half the real one, and a small one many times too small or of the wrong sign.", "The onsets share the error of HSE06's gap. In our tests on 19 crystals other than halides to which it gave over 6 eV, HSE06 missed the measured gap, mostly an edge of absorption, by 0.65 eV on average, and was usually too narrow.", "Coordinates of k are in the reciprocal axes of the conventional cell.", "The remaining notes are on the crystal's structure and ground state.", "The gap in r²SCAN+rVV10 is typically 20 to 30% too narrow, by our tests."], "values": {"refractive_index_at_long_wavelengths": 1.6, "electronic_permittivity": 2.56, "refractive_index_at_589_nm": 1.61, "refractive_index_at_589_nm_by_polarisation": {"at 25° from c": 1.58, "at 38° from a": 1.62, "along b": 1.64}, "birefringence_at_long_wavelengths": 0.054, "birefringence_at_589_nm": 0.055, "abbe_number": 58, "onset_of_direct_absorption_at_1_per_μm_eV": 7.31, "onset_above_band_gap_eV": 0.18, "onset_of_direct_absorption_at_10_per_μm_eV": 7.72, "direct_absorption_at_589_nm_per_μm": 0, "efficiency_of_an_ideal_solar_cell_0.5_μm_thick_by_direct_absorption_percent": 0.0}, "structure": {"cell": {"a": 14.968, "b": 5.665, "c": 6.483, "beta": 102.4}, "sites": [["Ca", "4e", 0, 0.1712, 0.25], ["H", "8f", 0.1735, 0.2211, 0.9357], ["H", "8f", 0.2239, 0.3104, 0.6473], ["P", "8f", 0.1439, 0.3113, 0.7296], ["O", "8f", 0.0768, 0.1326, 0.6075], ["O", "8f", 0.1114, 0.439, 0.2406]], "relaxed_in": "r²SCAN+rVV10", "starting_structure": "a calculated one from the Materials Project"}, "ground_state": {"method": "r²SCAN+rVV10", "program": "dft", "energy_above_hull_meV_per_atom": 52, "magnetic_order": "none"}, "notes_on_the_results": {"notes": ["Every transition is moved up by 1.08 eV, which makes the least direct gap 7.18 eV, as in HSE06. The band gap in HSE06 is 7.13 eV, and without phonons nothing is absorbed between the two.", "The transition across r²SCAN+rVV10's least direct gap, at the zone-boundary point k = (1, 0, 0), is forbidden or nearly so: its Kane energy 2|p|²/m is under 0.01 eV. The first transition at that point whose mean Kane energy is 1 eV or more lies 1.02 eV higher.", "Some polarisation reaches 1 per μm at 7.26 eV, and at 7.53 eV all of them do, a spread of 0.26 eV. The first polarisation lies at 31° from a and the last at 50° from c, 83° apart.", "Up to 14 eV, the mean ε₂, smoothed, has peaks of 2.6 at 8.6 eV and 3.7 at 12.4 eV."]}, "run_times": {"this_property": ["HSE06 single point with band energies (22 atoms, 30 k-points, bands at 4 k-points): 18 s on 16 vCPUs (AMD EPYC).", "r²SCAN+rVV10 single point with independent-particle optics, 2 runs (22 atoms, 75 k-points): 13 s (1 k-point for the optics, 53 empty bands) and 79 s (75 empty bands) on 16 vCPUs (AMD EPYC).", "Together these used 29 vCPU-minutes."]}}